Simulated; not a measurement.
{"material": "amorphous Si₅₂Y₂₈B₂₀ oxynitride with 48% N", "nominal_atomic_percent": {"B": 8.27, "N": 28.16, "O": 30.51, "Si": 21.49, "Y": 11.57}, "how_its_cells_were_made": "The learned potential PET-MAD-S 1.6 cooled 6 melts of about 98 atoms (starting temperature 4000 to 4400 K) at 110 to 120 K/ps, with its pressure corrected to DFT's, to 45% of their starting temperature, and then to 300 K in a few ps. VASP, in r²SCAN+rVV10 without spin, then relaxed each glass's atoms and volume at 0 K. Springs kept the hot anions from pairing. So fast a quench leaves more disorder than a real glass has, and the composition may really crystallise or unmix.", "caution": "Some of these results are doubtful; see the notes after them.", "cell": "Number 2 of 6. One cell's values scatter about the glass's.", "atoms_in_the_cell": {"B": 8, "N": 27, "O": 30, "Si": 21, "Y": 11}, "structure": {"method": "A learned potential's quench, last relaxed in r²SCAN+rVV10 by our DFT code.", "cubic_cell_side_angstrom": 10.746, "positions_angstrom": {"B": [[0.36, 0.61, 0.09], [8.01, 1.4, 7.67], [0.07, 5.27, 3.45], [9.47, 3.9, 2.08], [1.88, 5.86, 8.03], [0.98, 3.59, 8.82], [4.47, 6.17, 4.79], [10.52, 2.82, 0.09]], "N": [[8.42, 9.66, 5.27], [3.39, 10.06, 5.12], [4.57, 0.85, 3.13], [10.27, 3.92, 3.28], [9.5, 2.84, 1.09], [7.38, 5.8, 4.12], [5.52, 0.75, 9.47], [8.98, 6.19, 8.71], [3.54, 1.03, 7.39], [5.08, 5.45, 5.77], [7.66, 1.3, 6.41], [9.78, 0.26, 0.56], [7.3, 9.67, 7.93], [3.0, 3.55, 5.87], [5.6, 5.82, 9.78], [1.23, 10.48, 10.16], [6.3, 9.64, 3.28], [8.68, 0.75, 3.1], [5.68, 10.47, 5.79], [3.79, 6.69, 3.84], [7.05, 1.35, 0.83], [0.45, 9.64, 4.87], [1.78, 0.61, 3.16], [10.24, 0.18, 7.26], [1.33, 2.44, 8.04], [8.3, 1.56, 8.97], [1.38, 1.41, 5.68]], "O": [[1.44, 5.26, 3.79], [9.99, 5.94, 6.18], [10.23, 6.45, 3.16], [6.68, 3.38, 9.55], [4.63, 3.95, 8.02], [0.65, 8.53, 1.44], [3.01, 5.94, 7.29], [8.56, 4.97, 1.79], [3.34, 4.06, 2.71], [0.86, 1.96, 0.18], [0.94, 6.82, 8.01], [6.07, 8.94, 10.02], [9.9, 2.89, 6.57], [4.54, 9.43, 7.92], [4.81, 7.54, 1.08], [2.47, 6.46, 1.63], [4.3, 3.31, 10.54], [10.36, 8.26, 10.0], [5.94, 5.21, 1.7], [7.37, 7.17, 0.6], [1.69, 4.73, 8.84], [8.84, 8.75, 2.83], [7.42, 4.18, 6.33], [2.5, 8.14, 10.46], [9.82, 8.36, 7.05], [6.92, 3.34, 3.14], [3.62, 0.9, 0.9], [10.55, 3.59, 9.67], [3.36, 9.33, 1.95], [7.23, 6.89, 6.46]], "Si": [[3.19, 0.24, 2.32], [6.84, 1.72, 9.91], [3.21, 7.85, 1.16], [7.25, 10.36, 6.36], [2.85, 5.63, 2.97], [5.83, 9.98, 8.8], [5.92, 6.44, 0.56], [0.17, 1.67, 6.93], [8.67, 1.31, 1.44], [7.18, 4.9, 2.75], [2.58, 2.18, 6.72], [7.92, 9.96, 3.57], [5.22, 4.21, 9.52], [5.05, 10.39, 4.24], [1.81, 10.67, 4.8], [4.18, 10.42, 6.63], [1.02, 8.85, 10.61], [6.8, 5.54, 5.68], [10.05, 9.73, 6.08], [3.9, 4.66, 6.76], [10.1, 6.77, 7.58]], "Y": [[3.13, 1.35, 9.59], [8.95, 7.28, 4.82], [8.39, 2.74, 4.82], [9.43, 7.21, 1.16], [7.04, 7.29, 8.63], [10.66, 10.12, 2.66], [1.75, 2.98, 3.95], [5.64, 10.09, 1.11], [9.4, 10.08, 9.12], [5.05, 2.76, 1.88], [8.64, 4.08, 8.2]]}}, "density": {"method": "The volume that VASP's r²SCAN+rVV10 gave after the learned potential's quench.", "known_error": "It was 4% from the measured density (root mean square) in 45 oxide glasses and dense films.", "g_per_cm3": 3.36}, "thermal_conductivity": {"method": "Calculated by the harmonic theory of Allen and Feldman, in r²SCAN+rVV10 without spin, by our plane-wave PAW DFT code. That relaxed the cell's atoms again at its volume, to 0.003 eV/Å, and found its force constants by perturbation theory, at 500 eV and Γ. They were interpolated to 4×4×4 wavevectors, with the long-ranged forces of the Born charges. A mode's diffusivity sums its couplings to the others by the heat flux, and we gave that sum's delta function a Gaussian's standard deviation of 1.6 meV, which is four spacings of the lower half of the modes. The modes have Bose–Einstein statistics, and the structure is frozen at every temperature. Anharmonicity, the long free paths of sound waves, any electrons' heat and a film's interfaces are left out.", "known_error": "It usually reads low, and it failed its check on films. For about 55 bulk oxide glasses at room temperature, it gave a median 0.8 of the measured value, and 0.65 to 1.1 for eight in ten. About a quarter of those were measured as diffusivities, which we multiplied by our own heat capacities. For 19 oxide and nitride films the median was 0.8 too, but that range was 0.5 to 1.6, and it predicted the changes between one laboratory's films no better than assuming none. In–Zn and In–Ga–Zn oxides read 0.45 to 0.75, and no oxide of Hf or Zr could be checked. Other temperatures are nearly unchecked, and the cold values can be much lower still, as Si₃N₄'s was at 100 K.", "at_300_k_w_per_m_k": 0.758, "along_x_y_and_z_at_300_k_w_per_m_k": [0.812, 0.69, 0.772], "by_temperature_w_per_m_k": {"100 K": 0.36, "150 K": 0.506, "200 K": 0.615, "250 K": 0.696, "300 K": 0.758, "400 K": 0.843, "500 K": 0.895, "600 K": 0.929}}, "dielectric_response": {"method": "Perturbation theory in r²SCAN+rVV10 by our DFT code, on a shifted 2×2×2 mesh, with the ions' part from the harmonic modes at Γ. One soft mode can dominate that part in a cell.", "known_error": "These weren't themselves checked against measurements. In 356 oxide cells both constants were a median 2% above those of a method in VASP, whose static constant erred by about 25% against measured oxides. That one was 1.6 to 1.8 times too high for five of nine films with much La or Zr, and only 0.4 to 0.6 of the four highest measured constants, those of Nb₂O₅, SrTa₂O₆, LaLuO₃ and a bismuth borate.", "electronic_dielectric_constant": 3.46, "static_dielectric_constant": 9.41, "mean_born_charges_e": {"B": 2.03, "N": -2.31, "O": -1.99, "Si": 3.14, "Y": 3.63}}, "notes_on_the_results": {"caution": ["In this cell, as last relaxed in r²SCAN+rVV10 by our DFT code, boron has only two neighbours within 2 Å at 2 of 8 sites. The learned potential's fast quench often leaves such atoms, which a real glass needn't have. In r²SCAN+rVV10, cells with them typically have a harmonic mode at 1,800 to 2,100 cm⁻¹, which cells without them lack."]}, "run_times": ["r²SCAN+rVV10 relaxation, perturbation theory with a field and Allen–Feldman sums in our DFT code (97 atoms): 358 s on 16 vCPUs (AMD EPYC)."]}